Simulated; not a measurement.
{"formula": "Bi2Te3", "space_group": "R-3m", "property": "point defect", "of": {"defect": "F on Te's site", "site": ["Te", "3a", 0, 0, 0]}, "method": {"name": "DD-RSH-CAM supercell at one k-point, with the atoms relaxed from where r²SCAN+rVV10 left them after a search in PBEsol, and corrected for its size, with r²SCAN+rVV10's changes of energy in a larger supercell of 95 atoms", "program": "VASP 6.6.1, with our DFT code for the band gap and the permittivities, and pydefect 0.10.1 for the correction", "known_error": "Seventeen donors' levels were 0.19 eV from measured ones on average, but the six deeper than 0.1 eV were 0.4 off and the worst 1.7; those tests had no larger supercell and no relaxation in the hybrid."}, "notes": ["Only the nearest neighbours are listed, so longer bonds may be left out. An element's sites are numbered in the order in which the structure lists them.", "The remaining notes are on the crystal's structure and ground state.", "The ground state's two gaps alone don't show whether spin–orbit coupling has inverted the bands.", "Without spin–orbit coupling, the gap in r²SCAN+rVV10 of a compound of Pb, Bi or Po can be far wider than the real one, as it is in PbTe and Bi₂Te₃.", "With spin–orbit coupling a gap in r²SCAN+rVV10 is usually too narrow, unless the bands are inverted, so it needn't be nearer the real one than the gap without."], "caution": "Some of these results are doubtful; see the notes after them.", "structure": {"cell": {"a": 4.393, "c": 31.468}, "sites": [["Bi", "6c", 0, 0, 0.3982], ["Te", "3a", 0, 0, 0], ["Te", "6c", 0, 0, 0.2141]], "relaxed_in": "r²SCAN+rVV10", "starting_structure": "a measured one from the Crystallography Open Database"}, "values": {"host_band_gap_eV": 0.72, "stable_charges": [1, -1], "further_charges_may_be_stable": true, "transition_levels": [{"charges": "+1/-1", "above_valence_band_eV": 0.65, "below_conduction_band_eV": 0.07}]}, "ground_state": {"method": "r²SCAN+rVV10", "program": "our DFT code", "energy_above_hull_meV_per_atom": 0, "magnetic_order": "none"}, "notes_on_the_results": {"notes": ["Charges from +1 to −1 were calculated, in a supercell of 50 atoms whose images lie 11.6 Å apart. There, at one mean-value k-point, away from Γ, VASP relaxed 21 defect structures with PBEsol, and then, with r²SCAN+rVV10, the best at each charge that the defect held. A relaxation stops, often at its first step in the second functional, once it is predicted to gain under 4 meV more in the first or 8 meV in the second, and that gain is counted. One that runs out of steps may have up to 50 meV left. The size correction (after Kumagai and Oba) uses a static permittivity of 23 to 101 by axis. Each of two sites of Te had its own search through the charges. The numbers here are for the site Te1, on which the defect costs least in r²SCAN+rVV10, to within 0.05 eV, at a charge of −1.", "VASP then relaxed the perfect cell and two of the defect's structures in DD-RSH-CAM, on the same lattice but without dispersion forces. The perfect cell's atoms moved by up to 0.03 Å, which gained 0.02 eV, and the defect's structures were given the same moves beforehand. The valence-band top is the perfect cell's highest level, moved by r²SCAN's step from its k-point to the true top. The gap of 0.72 eV is DD-RSH-CAM's by our DFT code on r²SCAN's structure, plus the 0.01 eV by which relaxing widened it at the cell's k-point. These values leave out spin–orbit coupling, which narrows the ground state's gap by 0.63 eV. DD-RSH-CAM's share of exact exchange falls from 100% at short range to 4% at long range, which is the inverse of the crystal's electronic permittivity, and is half way between at 0.4 Å.", "With r²SCAN+rVV10, VASP also relaxed the states that are stable or nearly so in a larger supercell, of 95 atoms whose images lie 15.2 Å apart, and corrected them likewise. That changed their energies by −0.07 eV at +1 and −0.08 eV at −1. DD-RSH-CAM wasn't run in that cell, and its energies at those charges are given the same changes.", "As the Fermi level rises through the gap, the defect's charge goes from +1 to −1. (+1/−1) lies 0.65 eV above the valence-band top and 0.07 eV below the conduction-band bottom. It takes more than one electron at once, but there the charge 0 lies 0.07 eV higher by a hydrogen-like estimate, so near that a negative U isn't shown.", "Counting from the valence-band top, the study from r²SCAN+rVV10's energies, in HSE06's gap of 0.9 eV, has (+1/−1) at 0.65 eV. That puts (+1/−1) 0.20 eV below HSE06's conduction-band bottom.", "At a charge of +1, it has 3 Bi at 2.55 Å, where Te had 6 Bi at 3.25 Å, and lies 1.3 Å off the site. At a charge of −1, it has 3 Bi at 2.53 to 2.57 Å, where Te had 6 Bi at 3.25 Å, and lies 1.3 Å off the site.", "The defect's own relaxation in DD-RSH-CAM gained 0.01 eV at +1 and 0.01 eV at −1.", "The levels on the other site are only for information, and are from r²SCAN+rVV10's energies in the first supercell, counted from HSE06's valence-band top. On Te2 it costs 0.04 eV less in mid-gap, and has (+1/−1) at 0.77 eV.", "The level (+1/−1) lies so near the conduction-band bottom that the charge −1 may not be stable.", "The remaining notes are on the crystal's structure and ground state.", "Learned potentials relaxed some other structures of this formula and put them higher, and DFT didn't calculate them, so one may still be lower."]}, "run_times": {"this_property": ["Our DFT code, r²SCAN DFPT permittivity and Born charges with their ground state (5 atoms, 338 k-points, 1,352-point k-mesh for the density and further k-points of its own for the field's response): 90 s on 4 vCPUs (AMD EPYC 9R45).", "Our DFT code, RPA@r²SCAN dielectric matrix at one q-point with its ground state (5 atoms, 4 k-points, 731 empty bands, 150 eV screening cutoff): 7 s on 16 vCPUs (AMD EPYC).", "Our DFT code, DD-RSH-CAM single point (5 atoms, 100 k-points): 30 s on 16 vCPUs (AMD EPYC).", "Our DFT code, DD-RSH-CAM's screened stand-in single point with band energies (5 atoms, 100 k-points, bands at 6 k-points): 78 s on 16 vCPUs (AMD EPYC).", "Our DFT code, r²SCAN single point, 2 runs (5 atoms): 4 s (64 k-points) and 5 s (338 k-points) on 4 vCPUs (AMD EPYC).", "Our DFT code, r²SCAN single point with band energies, 3 runs (5 atoms): from 5 s (144 k-points, bands at 23 k-points) to 10 s (144 k-points, bands at 94 k-points) on 4 vCPUs (AMD EPYC), summing to 21 s.", "Our DFT code, HSE06 single point with band energies (5 atoms, 100 k-points, bands at 6 k-points): 66 s on 16 vCPUs (AMD EPYC).", "Our DFT code, r²SCAN DFPT Γ-point phonons, permittivity and Born charges with their ground state (5 atoms, 338 k-points, 3,136-point k-mesh for the density and further k-points of its own for the field's response): 84 s on 16 vCPUs (AMD EPYC).", "pydefect, finite-size charge corrections, 23 runs: 2 to 3 s each on 4 vCPUs, summing to 53 s.", "Its runs, timed or not, include those on the perfect crystal, and the semilocal search for the defect's structures."]}}